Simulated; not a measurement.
{"material": "amorphous Al₂Si₂O₇ on InP", "family": "amorphous insulators on silicon, germanium and other cubic channels", "design": {"channel": "InP", "host": "Si", "guest": "Al", "share": 0.5, "nitrogen": 0}, "what": "one periodic stack of amorphous Al₂Si₂O₇ and InP(001), with two interfaces", "formula": "Al30In48O117P40Si30", "method": "A stack is periodic, with two abrupt interfaces on InP(001), and has no native oxide, interlayer, hydrogen or fixed charge. Both of the channel's faces end in In. The insulator has just enough extra anions to take the electrons of the faces' cut bonds. The insulator was melted and quenched between the faces by the learned potential PET-MAD, with every mass set to 25 u, under restraints that keep the channel whole, its back bonds free of anions, the anions apart and the film unpolarised. Then r²SCAN relaxed it for up to about eight steps at one k-point, with the channel's inner planes held, and lined up the two sides by the potentials at their atoms. The insulator's edges are medians over 6 cells of the glass alone, which PET-MAD quenched and r²SCAN relaxed. They are from PBE0 with 1/ε∞ of exact exchange, in one snapshot of PET-MAD's zero-point and 300 K vibrations. The channel's edges are HSE06's at r²SCAN's lattice, with the valence edge raised as spin–orbit coupling raises r²SCAN's. The code is our DFT code, but for the channel's lattice and spin–orbit shift and the glass's ε∞, which are VASP's.", "check_against_measurements": {"summary": "This method failed its check, against internal photoemission from one group on 12 channels and photoemission from seven groups on silicon. Between channels, a change in the insulator's conduction edge over the channel's valence edge was 0.68 eV off (root mean square), where 0.5 was allowed and predicting no change gives 0.70. A change of insulator was 0.69 eV off for electrons, against 0.64, and 0.87 for holes, against 0.92. Without silica, both were about twice as far off as predicting no change. Against internal photoemission, the conduction edges of insulators other than silica lay 0.5 eV too low on silicon, on average, and 0.5 eV too high on germanium. Barriers for holes were 0.7 eV too high on average, and Al₂O₃'s and HfO₂'s on silicon 0.9 to 2.3 eV too high. Nine of the alloy channels weren't compared, SiGe among them. The channel's gap, which the barrier for electrons subtracts, is unchecked, as are the density, the permittivity and the bonds.", "properties": {}}, "caveats": ["The potential feels no long-range field, and it sets where the ions near the interface end up, and so the interface's dipole. Melting eight pairs again in r²SCAN moved their mean barriers by up to 0.7 eV, and the standard errors leave that out.", "A stack has a gap if r²SCAN gives it over 0.3 eV at its one k-point. The others are averaged in, and the mean is unsound if they are the majority.", "By our own rule, a cell is partly crystallised if its cations' strongest Bragg peak is over half a perfect crystal's. Glassy ones have 0.15 to 0.4 of it, and some lie between.", "The hybrid's gaps of these glasses can miss those of real films by about 2 eV either way. Silica's is 9.9 eV against a measured 8.9 (Afanas'ev and Stesmans, 2000)."], "against_photoemission": "This very pair wasn't compared. In the check's Al₂O₃ on InP, the insulator's conduction edge over the channel's valence edge is within 0.1 eV of one group's measured value, and the barrier for holes is 1.08 eV above what follows from that group's gap of the insulator. This design may miss by another amount.", "this_stack": {"electron_barrier_ev": 4.257, "hole_barrier_ev": 2.968, "r2scan_gap_at_one_k_point_ev": 1.378}, "mean_of_all_stacks": {"electron_barrier_ev": 4.414, "hole_barrier_ev": 2.811, "percent_with_a_gap": 100.0}, "partly_crystallised": false, "strongest_bragg_peak_of_the_cations": 0.121, "mean_atom_of_the_channel_faces": {"bonds_to_insulator_anions": 2.312, "bonds_to_insulator_cations": 0.562, "bonds_along_the_face": 0.0, "share_with_under_four_bonds": 0.062}, "largest_force_left_ev_angstrom": 0.084, "quench_ps": 13.8, "structure_from_learned_potential": {"lattice_angstrom": [[11.81, 0.0, 0.0], [0.0, 11.81, 0.0], [0.0, 0.0, 33.952]], "sites_fractional": [["In", 0.0213, 0.9858, 0.4261], ["In", 0.1987, 0.2534, 0.4305], ["In", 0.011, 0.5315, 0.4312], ["In", 0.2455, 0.7463, 0.4361], ["In", 0.4811, 0.9951, 0.4152], ["In", 0.7829, 0.2225, 0.4459], ["In", 0.5633, 0.5164, 0.435], ["In", 0.7739, 0.7837, 0.4464], ["P", 0.1221, 0.3964, 0.3853], ["P", 0.3649, 0.1508, 0.3901], ["P", 0.1425, 0.8634, 0.3851], ["P", 0.3924, 0.6195, 0.3983], ["P", 0.6551, 0.3647, 0.3944], ["P", 0.8886, 0.1244, 0.3901], ["P", 0.6384, 0.8741, 0.3912], ["P", 0.8706, 0.6459, 0.3934], ["In", 0.0028, 0.2559, 0.3465], ["In", 0.2554, 0.0078, 0.3463], ["In", 0.0001, 0.7495, 0.3464], ["In", 0.2654, 0.5098, 0.348], ["In", 0.5108, 0.2619, 0.3489], ["In", 0.7549, 0.0056, 0.3476], ["In", 0.5036, 0.7483, 0.3494], ["In", 0.7568, 0.5059, 0.3492], ["P", 0.125, 0.125, 0.3044], ["P", 0.375, 0.375, 0.3044], ["P", 0.125, 0.625, 0.3044], ["P", 0.375, 0.875, 0.3044], ["P", 0.625, 0.125, 0.3044], ["P", 0.875, 0.375, 0.3044], ["P", 0.625, 0.625, 0.3044], ["P", 0.875, 0.875, 0.3044], ["In", 0.0, 0.0, 0.2609], ["In", 0.25, 0.25, 0.2609], ["In", 0.0, 0.5, 0.2609], ["In", 0.25, 0.75, 0.2609], ["In", 0.5, 0.0, 0.2609], ["In", 0.75, 0.25, 0.2609], ["In", 0.5, 0.5, 0.2609], ["In", 0.75, 0.75, 0.2609], ["P", 0.125, 0.375, 0.2174], ["P", 0.375, 0.125, 0.2174], ["P", 0.125, 0.875, 0.2174], ["P", 0.375, 0.625, 0.2174], ["P", 0.625, 0.375, 0.2174], ["P", 0.875, 0.125, 0.2174], ["P", 0.625, 0.875, 0.2174], ["P", 0.875, 0.625, 0.2174], ["In", 0.0, 0.25, 0.1739], ["In", 0.25, 0.0, 0.1739], ["In", 0.0, 0.75, 0.1739], ["In", 0.25, 0.5, 0.1739], ["In", 0.5, 0.25, 0.1739], ["In", 0.75, 0.0, 0.1739], ["In", 0.5, 0.75, 0.1739], ["In", 0.75, 0.5, 0.1739], ["P", 0.125, 0.125, 0.1304], ["P", 0.375, 0.375, 0.1304], ["P", 0.125, 0.625, 0.1304], ["P", 0.375, 0.875, 0.1304], ["P", 0.625, 0.125, 0.1304], ["P", 0.875, 0.375, 0.1304], ["P", 0.625, 0.625, 0.1304], ["P", 0.875, 0.875, 0.1304], ["In", 0.9961, 0.0026, 0.087], ["In", 0.2479, 0.2573, 0.0871], ["In", 0.9981, 0.5017, 0.0889], ["In", 0.2468, 0.7559, 0.0883], ["In", 0.5003, 0.0052, 0.0859], ["In", 0.7502, 0.2473, 0.0857], ["In", 0.499, 0.502, 0.0855], ["In", 0.7518, 0.749, 0.0897], ["P", 0.1226, 0.3887, 0.0428], ["P", 0.3741, 0.1347, 0.0443], ["P", 0.1305, 0.887, 0.0452], ["P", 0.3714, 0.6352, 0.0452], ["P", 0.6358, 0.3809, 0.0415], ["P", 0.8668, 0.1159, 0.0391], ["P", 0.6437, 0.8823, 0.0473], ["P", 0.8757, 0.6266, 0.0469], ["In", 0.0224, 0.2299, 0.0092], ["In", 0.2451, 0.0194, 0.9989], ["In", 0.0096, 0.7491, 0.0098], ["In", 0.2401, 0.5215, 0.9995], ["In", 0.4824, 0.2756, 0.0052], ["In", 0.7711, 0.9621, 0.9926], ["In", 0.4948, 0.7784, 0.0112], ["In", 0.7504, 0.5179, 0.9993], ["O", 0.3995, 0.6588, 0.755], ["O", 0.7872, 0.674, 0.8345], ["O", 0.9258, 0.3788, 0.8907], ["O", 0.1328, 0.3284, 0.6032], ["Al", 0.6375, 0.3114, 0.509], ["O", 0.6212, 0.4522, 0.4953], ["O", 0.2199, 0.498, 0.7838], ["O", 0.3951, 0.8811, 0.6173], ["O", 0.7842, 0.276, 0.5069], ["O", 0.9052, 0.3526, 0.6294], ["O", 0.5138, 0.029, 0.7462], ["O", 0.6557, 0.6963, 0.9], ["O", 0.4669, 0.0824, 0.5896], ["Al", 0.3931, 0.2284, 0.8346], ["O", 0.8886, 0.8763, 0.8908], ["Si", 0.2257, 0.8865, 0.5266], ["Si", 0.8311, 0.5551, 0.7383], ["O", 0.6116, 0.1503, 0.8851], ["Al", 0.7831, 0.379, 0.8767], ["Si", 0.5696, 0.2763, 0.9006], ["Al", 0.1512, 0.6366, 0.5131], ["O", 0.6866, 0.9437, 0.8719], ["O", 0.9953, 0.3324, 0.5404], ["Al", 0.6061, 0.1622, 0.5843], ["Si", 0.712, 0.6164, 0.8668], ["Al", 0.7191, 0.9676, 0.5697], ["Si", 0.3309, 0.5697, 0.5854], ["Si", 0.3858, 0.9954, 0.8619], ["O", 0.7628, 0.0506, 0.4718], ["Si", 0.0683, 0.3801, 0.5037], ["Si", 0.4122, 0.6356, 0.7092], ["Al", 0.9002, 0.2224, 0.5354], ["Si", 0.9445, 0.7962, 0.923], ["O", 0.7933, 0.4689, 0.7715], ["O", 0.1719, 0.4416, 0.8593], ["O", 0.0863, 0.8294, 0.9213], ["Si", 0.9192, 0.6352, 0.5541], ["Si", 0.9215, 0.5119, 0.9195], ["Si", 0.3675, 0.7617, 0.6354], ["Si", 0.4025, 0.1399, 0.6293], ["Si", 0.2182, 0.2389, 0.5841], ["Al", 0.034, 0.7405, 0.7416], ["O", 0.6384, 0.6281, 0.6379], ["O", 0.4163, 0.744, 0.679], ["Si", 0.6127, 0.7708, 0.5307], ["Al", 0.3874, 0.8861, 0.9426], ["Al", 0.7046, 0.5728, 0.5059], ["O", 0.1285, 0.1367, 0.98], ["O", 0.2812, 0.3049, 0.8189], ["O", 0.6266, 0.641, 0.549], ["O", 0.0671, 0.5219, 0.6465], ["O", 0.1398, 0.4894, 0.5144], ["O", 0.0598, 0.6767, 0.6951], ["O", 0.6719, 0.4244, 0.6733], ["O", 0.0226, 0.7876, 0.6178], ["O", 0.1589, 0.9765, 0.5022], ["Al", 0.4184, 0.4405, 0.9421], ["O", 0.0161, 0.2384, 0.8368], ["Si", 0.9687, 0.8904, 0.7989], ["O", 0.3717, 0.8776, 0.4484], ["Si", 0.1745, 0.5091, 0.9018], ["Si", 0.6426, 0.5597, 0.6792], ["O", 0.841, 0.7244, 0.5796], ["Al", 0.1346, 0.7476, 0.5889], ["O", 0.914, 0.5044, 0.7039], ["O", 0.7497, 0.2978, 0.8337], ["Si", 0.5271, 0.063, 0.7913], ["O", 0.0255, 0.0111, 0.8149], ["Si", 0.1799, 0.7248, 0.9324], ["Si", 0.8895, 0.7716, 0.622], ["O", 0.366, 0.1291, 0.8698], ["O", 0.2336, 0.7212, 0.6345], ["O", 0.8219, 0.885, 0.636], ["O", 0.7938, 0.5254, 0.891], ["O", 0.9175, 0.8894, 0.4635], ["O", 0.5266, 0.9854, 0.4785], ["O", 0.6455, 0.0776, 0.5425], ["Si", 0.5768, 0.6639, 0.9377], ["Al", 0.2029, 0.583, 0.6587], ["Si", 0.2706, 0.4375, 0.8207], ["O", 0.4278, 0.6688, 0.6033], ["Si", 0.5998, 0.3318, 0.6471], ["O", 0.3032, 0.7653, 0.9396], ["Al", 0.5607, 0.5818, 0.597], ["O", 0.2681, 0.9283, 0.865], ["Si", 0.9725, 0.5919, 0.6734], ["Al", 0.7141, 0.3495, 0.7813], ["O", 0.8331, 0.156, 0.6611], ["Al", 0.7187, 0.1505, 0.8422], ["Si", 0.4389, 0.884, 0.4895], ["O", 0.2635, 0.9837, 0.9396], ["O", 0.5652, 0.2825, 0.5528], ["O", 0.9029, 0.8383, 0.9675], ["O", 0.0656, 0.0671, 0.8875], ["O", 0.5903, 0.8688, 0.5653], ["O", 0.1217, 0.6401, 0.4593], ["O", 0.1815, 0.6429, 0.8941], ["Si", 0.0014, 0.1071, 0.8481], ["O", 0.0011, 0.7736, 0.8218], ["O", 0.5124, 0.7814, 0.949], ["Al", 0.4559, 0.3612, 0.5785], ["O", 0.8584, 0.1768, 0.5817], ["O", 0.9334, 0.6607, 0.9193], ["Al", 0.5441, 0.0832, 0.701], ["O", 0.9118, 0.6509, 0.7609], ["O", 0.6022, 0.2305, 0.6851], ["O", 0.7138, 0.8142, 0.5042], ["O", 0.0393, 0.7015, 0.5418], ["O", 0.1332, 0.6623, 0.9734], ["O", 0.159, 0.7201, 0.7644], ["O", 0.461, 0.9762, 0.8226], ["O", 0.6837, 0.3394, 0.9112], ["Al", 0.925, 0.646, 0.815], ["O", 0.1577, 0.2778, 0.4901], ["O", 0.6909, 0.0397, 0.6965], ["O", 0.3708, 0.9287, 0.5297], ["O", 0.5529, 0.4348, 0.6129], ["O", 0.4654, 0.9562, 0.902], ["O", 0.1643, 0.1513, 0.5532], ["O", 0.0602, 0.4866, 0.9253], ["Al", 0.1697, 0.972, 0.9004], ["O", 0.3934, 0.4952, 0.8329], ["O", 0.3286, 0.3019, 0.5662], ["O", 0.9725, 0.5129, 0.83], ["O", 0.6718, 0.6354, 0.4597], ["O", 0.4821, 0.2586, 0.6258], ["O", 0.7553, 0.2453, 0.749], ["O", 0.8352, 0.9067, 0.8132], ["O", 0.8454, 0.5944, 0.5161], ["O", 0.8538, 0.0835, 0.858], ["O", 0.8739, 0.6645, 0.6525], ["O", 0.678, 0.0435, 0.6125], ["O", 0.2761, 0.4662, 0.9299], ["O", 0.5748, 0.3995, 0.7914], ["Al", 0.0194, 0.4187, 0.6053], ["O", 0.2726, 0.1623, 0.6216], ["O", 0.5008, 0.5531, 0.9287], ["O", 0.9815, 0.8756, 0.7523], ["O", 0.4011, 0.9199, 0.9938], ["O", 0.6647, 0.0241, 0.9531], ["O", 0.5136, 0.5534, 0.6968], ["O", 0.6469, 0.6426, 0.9785], ["O", 0.6579, 0.0779, 0.8052], ["O", 0.6933, 0.2668, 0.6166], ["Si", 0.8344, 0.2427, 0.6218], ["Al", 0.6325, 0.08, 0.4921], ["O", 0.4708, 0.1857, 0.7961], ["O", 0.8714, 0.4703, 0.9612], ["O", 0.4306, 0.5061, 0.5608], ["O", 0.6007, 0.2126, 0.4717], ["O", 0.2815, 0.5783, 0.7031], ["Al", 0.7659, 0.0113, 0.6528], ["O", 0.2896, 0.508, 0.6245], ["O", 0.9638, 0.1134, 0.506], ["Al", 0.8754, 0.9879, 0.5007], ["O", 0.5, 0.3306, 0.8617], ["Al", 0.2552, 0.6194, 0.758], ["O", 0.2305, 0.6364, 0.5629], ["Al", 0.0179, 0.3846, 0.8479], ["Al", 0.6068, 0.0067, 0.9076], ["Si", 0.813, 0.9397, 0.8578], ["O", 0.2391, 0.768, 0.5011], ["Al", 0.7392, 0.1867, 0.7043], ["O", 0.9582, 0.5307, 0.58], ["Al", 0.1202, 0.1236, 0.5045], ["O", 0.1247, 0.1084, 0.4482], ["O", 0.1993, 0.8679, 0.5712], ["Si", 0.5227, 0.4475, 0.8307], ["O", 0.6133, 0.529, 0.8518], ["O", 0.4813, 0.2977, 0.9371], ["Al", 0.4536, 0.9391, 0.5767], ["O", 0.4958, 0.7682, 0.5046], ["O", 0.39, 0.4208, 0.9924], ["O", 0.8453, 0.9504, 0.548], ["O", 0.4352, 0.0732, 0.6679], ["O", 0.7236, 0.6085, 0.714], ["O", 0.9795, 0.3975, 0.4669]]}, "structure_after_r2scan": {"lattice_angstrom": [[11.81, 0.0, 0.0], [0.0, 11.81, 0.0], [0.0, 0.0, 33.952]], "sites_fractional": [["In", 0.01, 0.9718, 0.4283], ["In", 0.1893, 0.2421, 0.4322], ["In", 0.9978, 0.5162, 0.4312], ["In", 0.2305, 0.7328, 0.4362], ["In", 0.4684, 0.9858, 0.4162], ["In", 0.7685, 0.2145, 0.4467], ["In", 0.5483, 0.5029, 0.4344], ["In", 0.7568, 0.7696, 0.4471], ["P", 0.1179, 0.3882, 0.3861], ["P", 0.3574, 0.145, 0.3912], ["P", 0.1338, 0.8565, 0.3854], ["P", 0.3835, 0.613, 0.3984], ["P", 0.6488, 0.3559, 0.3943], ["P", 0.8816, 0.1176, 0.392], ["P", 0.6294, 0.8698, 0.392], ["P", 0.8618, 0.6385, 0.3938], ["In", 0.9962, 0.2488, 0.3475], ["In", 0.2487, 0.0018, 0.3471], ["In", 0.9926, 0.7424, 0.3469], ["In", 0.2594, 0.5042, 0.3482], ["In", 0.5047, 0.2551, 0.3492], ["In", 0.7496, 0.0008, 0.3484], ["In", 0.4984, 0.7433, 0.3498], ["In", 0.751, 0.4997, 0.3496], ["P", 0.125, 0.125, 0.3044], ["P", 0.375, 0.375, 0.3044], ["P", 0.125, 0.625, 0.3044], ["P", 0.375, 0.875, 0.3044], ["P", 0.625, 0.125, 0.3044], ["P", 0.875, 0.375, 0.3044], ["P", 0.625, 0.625, 0.3044], ["P", 0.875, 0.875, 0.3044], ["In", 0.0, 0.0, 0.2609], ["In", 0.25, 0.25, 0.2609], ["In", 0.0, 0.5, 0.2609], ["In", 0.25, 0.75, 0.2609], ["In", 0.5, 0.0, 0.2609], ["In", 0.75, 0.25, 0.2609], ["In", 0.5, 0.5, 0.2609], ["In", 0.75, 0.75, 0.2609], ["P", 0.125, 0.375, 0.2174], ["P", 0.375, 0.125, 0.2174], ["P", 0.125, 0.875, 0.2174], ["P", 0.375, 0.625, 0.2174], ["P", 0.625, 0.375, 0.2174], ["P", 0.875, 0.125, 0.2174], ["P", 0.625, 0.875, 0.2174], ["P", 0.875, 0.625, 0.2174], ["In", 0.0, 0.25, 0.1739], ["In", 0.25, 0.0, 0.1739], ["In", 0.0, 0.75, 0.1739], ["In", 0.25, 0.5, 0.1739], ["In", 0.5, 0.25, 0.1739], ["In", 0.75, 0.0, 0.1739], ["In", 0.5, 0.75, 0.1739], ["In", 0.75, 0.5, 0.1739], ["P", 0.125, 0.125, 0.1304], ["P", 0.375, 0.375, 0.1304], ["P", 0.125, 0.625, 0.1304], ["P", 0.375, 0.875, 0.1304], ["P", 0.625, 0.125, 0.1304], ["P", 0.875, 0.375, 0.1304], ["P", 0.625, 0.625, 0.1304], ["P", 0.875, 0.875, 0.1304], ["In", 0.9952, 0.0019, 0.0862], ["In", 0.248, 0.2553, 0.0865], ["In", 0.9969, 0.502, 0.0887], ["In", 0.2465, 0.7552, 0.0874], ["In", 0.5008, 0.0033, 0.0863], ["In", 0.7509, 0.2457, 0.0851], ["In", 0.4978, 0.5013, 0.0854], ["In", 0.752, 0.7483, 0.089], ["P", 0.1185, 0.3848, 0.0432], ["P", 0.3686, 0.1242, 0.044], ["P", 0.1251, 0.8825, 0.0436], ["P", 0.3692, 0.6318, 0.0441], ["P", 0.6289, 0.3747, 0.0416], ["P", 0.8646, 0.1121, 0.0367], ["P", 0.6393, 0.8789, 0.046], ["P", 0.8709, 0.6215, 0.0454], ["In", 0.0206, 0.228, 0.0065], ["In", 0.2384, 0.0128, 0.996], ["In", 0.0049, 0.743, 0.0078], ["In", 0.2365, 0.5148, 0.0002], ["In", 0.4742, 0.2676, 0.0057], ["In", 0.7638, 0.9573, 0.9907], ["In", 0.4925, 0.7742, 0.0088], ["In", 0.7411, 0.5115, 0.9993], ["O", 0.3829, 0.6466, 0.756], ["O", 0.7706, 0.6472, 0.8329], ["O", 0.9086, 0.3546, 0.8901], ["O", 0.1056, 0.3029, 0.6039], ["Al", 0.6145, 0.2985, 0.5092], ["O", 0.5998, 0.4392, 0.495], ["O", 0.1986, 0.4954, 0.7871], ["O", 0.3708, 0.8641, 0.617], ["O", 0.7621, 0.2636, 0.5078], ["O", 0.8792, 0.3372, 0.6286], ["O", 0.4922, 0.0046, 0.7453], ["O", 0.6429, 0.6753, 0.8988], ["O", 0.4425, 0.0636, 0.5887], ["Al", 0.3745, 0.2103, 0.8314], ["O", 0.8684, 0.85, 0.8885], ["Si", 0.2021, 0.8715, 0.5264], ["Si", 0.8077, 0.5331, 0.738], ["O", 0.5908, 0.1291, 0.8833], ["Al", 0.7658, 0.3562, 0.8757], ["Si", 0.5507, 0.2556, 0.8992], ["Al", 0.1291, 0.6239, 0.5131], ["O", 0.6645, 0.9184, 0.8718], ["O", 0.9746, 0.3181, 0.5401], ["Al", 0.58, 0.1475, 0.5847], ["Si", 0.6963, 0.5929, 0.8661], ["Al", 0.6951, 0.9546, 0.5688], ["Si", 0.3039, 0.554, 0.5882], ["Si", 0.3641, 0.9781, 0.8601], ["O", 0.7438, 0.0402, 0.4718], ["Si", 0.0468, 0.3651, 0.5033], ["Si", 0.3915, 0.6219, 0.71], ["Al", 0.8787, 0.2089, 0.5356], ["Si", 0.9281, 0.7741, 0.9211], ["O", 0.7699, 0.4491, 0.7718], ["O", 0.1552, 0.4122, 0.8596], ["O", 0.0699, 0.8059, 0.9169], ["Si", 0.8987, 0.6179, 0.5547], ["Si", 0.9049, 0.4891, 0.9191], ["Si", 0.3432, 0.7469, 0.6369], ["Si", 0.3801, 0.1182, 0.6291], ["Si", 0.1951, 0.218, 0.5848], ["Al", 0.0142, 0.7189, 0.7404], ["O", 0.6159, 0.6075, 0.6379], ["O", 0.3948, 0.7312, 0.6801], ["Si", 0.5888, 0.7542, 0.5309], ["Al", 0.3676, 0.8659, 0.9398], ["Al", 0.6836, 0.5596, 0.506], ["O", 0.1425, 0.1492, 0.9794], ["O", 0.2691, 0.2923, 0.8131], ["O", 0.6001, 0.6246, 0.5493], ["O", 0.0427, 0.4979, 0.6466], ["O", 0.1165, 0.4769, 0.5126], ["O", 0.0427, 0.6456, 0.6948], ["O", 0.6474, 0.4047, 0.6742], ["O", 0.0002, 0.7681, 0.619], ["O", 0.1314, 0.958, 0.5013], ["Al", 0.4042, 0.4232, 0.9411], ["O", 0.9947, 0.2126, 0.8354], ["Si", 0.9436, 0.8646, 0.7972], ["O", 0.3532, 0.8673, 0.448], ["Si", 0.157, 0.4836, 0.9016], ["Si", 0.6189, 0.5404, 0.6794], ["O", 0.8192, 0.7041, 0.5809], ["Al", 0.1121, 0.7327, 0.5895], ["O", 0.8881, 0.4793, 0.7036], ["O", 0.729, 0.2758, 0.8327], ["Si", 0.5094, 0.039, 0.7903], ["O", 0.0002, 0.9858, 0.8129], ["Si", 0.1655, 0.7033, 0.9282], ["Si", 0.8669, 0.7522, 0.6231], ["O", 0.3415, 0.1121, 0.8664], ["O", 0.2092, 0.7082, 0.636], ["O", 0.7998, 0.8654, 0.6372], ["O", 0.7789, 0.5026, 0.8902], ["O", 0.8989, 0.8775, 0.4638], ["O", 0.5087, 0.9714, 0.4796], ["O", 0.6239, 0.0662, 0.5426], ["Si", 0.5619, 0.6478, 0.9365], ["Al", 0.1723, 0.5723, 0.6622], ["Si", 0.2528, 0.4229, 0.8206], ["O", 0.4024, 0.6517, 0.6055], ["Si", 0.5761, 0.3123, 0.6476], ["O", 0.2905, 0.7432, 0.9316], ["Al", 0.5335, 0.5628, 0.5978], ["O", 0.2473, 0.9094, 0.8623], ["Si", 0.948, 0.5655, 0.6732], ["Al", 0.6903, 0.3296, 0.7809], ["O", 0.8094, 0.1385, 0.6606], ["Al", 0.6976, 0.1286, 0.8407], ["Si", 0.4183, 0.8717, 0.4894], ["O", 0.238, 0.9585, 0.938], ["O", 0.5402, 0.269, 0.5528], ["O", 0.8938, 0.8242, 0.9652], ["O", 0.0419, 0.0406, 0.8859], ["O", 0.5663, 0.8547, 0.5646], ["O", 0.104, 0.6296, 0.459], ["O", 0.1596, 0.6163, 0.8915], ["Si", 0.9776, 0.0812, 0.8466], ["O", 0.981, 0.7483, 0.8195], ["O", 0.4975, 0.7665, 0.9463], ["Al", 0.4309, 0.3438, 0.5794], ["O", 0.8374, 0.1604, 0.5815], ["O", 0.917, 0.6382, 0.9193], ["Al", 0.5224, 0.0619, 0.7005], ["O", 0.8945, 0.6257, 0.7595], ["O", 0.5788, 0.2099, 0.685], ["O", 0.6928, 0.7919, 0.5049], ["O", 0.0161, 0.6876, 0.5417], ["O", 0.1253, 0.6496, 0.9714], ["O", 0.1429, 0.7151, 0.7613], ["O", 0.4412, 0.9552, 0.8215], ["O", 0.6658, 0.3168, 0.9097], ["Al", 0.9073, 0.6189, 0.8137], ["O", 0.1386, 0.2643, 0.491], ["O", 0.6692, 0.0203, 0.6963], ["O", 0.3469, 0.9152, 0.5292], ["O", 0.5255, 0.4155, 0.6148], ["O", 0.4427, 0.9423, 0.9005], ["O", 0.1472, 0.13, 0.5528], ["O", 0.0431, 0.4626, 0.9255], ["Al", 0.148, 0.9465, 0.8978], ["O", 0.3749, 0.4789, 0.8345], ["O", 0.3032, 0.2861, 0.5677], ["O", 0.9564, 0.4864, 0.8287], ["O", 0.6584, 0.6191, 0.4586], ["O", 0.4616, 0.2354, 0.6251], ["O", 0.731, 0.2254, 0.7488], ["O", 0.8111, 0.88, 0.8122], ["O", 0.8244, 0.5761, 0.5171], ["O", 0.831, 0.0585, 0.8567], ["O", 0.8526, 0.6456, 0.6541], ["O", 0.6547, 0.0261, 0.6124], ["O", 0.2617, 0.4486, 0.9295], ["O", 0.5514, 0.381, 0.7908], ["Al", 0.9974, 0.3993, 0.6055], ["O", 0.25, 0.1414, 0.622], ["O", 0.487, 0.5361, 0.9281], ["O", 0.9535, 0.8507, 0.7504], ["O", 0.3861, 0.9052, 0.99], ["O", 0.6484, 0.0057, 0.9517], ["O", 0.4899, 0.5374, 0.6969], ["O", 0.6323, 0.6318, 0.9777], ["O", 0.6403, 0.0507, 0.8042], ["O", 0.6702, 0.2502, 0.6164], ["Si", 0.8109, 0.2256, 0.6215], ["Al", 0.6133, 0.0691, 0.4921], ["O", 0.458, 0.164, 0.795], ["O", 0.8539, 0.448, 0.9608], ["O", 0.4044, 0.4902, 0.5637], ["O", 0.5802, 0.2005, 0.4714], ["O", 0.2606, 0.5666, 0.705], ["Al", 0.743, 0.9927, 0.6524], ["O", 0.2592, 0.495, 0.6272], ["O", 0.9438, 0.1018, 0.5055], ["Al", 0.8554, 0.9759, 0.5008], ["O", 0.4804, 0.3101, 0.8606], ["Al", 0.2381, 0.612, 0.7595], ["O", 0.2062, 0.621, 0.5641], ["Al", 0.9999, 0.3583, 0.8472], ["Al", 0.5863, 0.9864, 0.9068], ["Si", 0.7897, 0.9146, 0.8566], ["O", 0.2199, 0.7527, 0.5017], ["Al", 0.7168, 0.1668, 0.7041], ["O", 0.9431, 0.5141, 0.5798], ["Al", 0.1006, 0.1088, 0.5044], ["O", 0.1155, 0.0961, 0.4488], ["O", 0.1744, 0.8532, 0.5709], ["Si", 0.503, 0.4284, 0.8308], ["O", 0.5973, 0.505, 0.852], ["O", 0.4647, 0.2797, 0.9362], ["Al", 0.4287, 0.9211, 0.5763], ["O", 0.4733, 0.7543, 0.504], ["O", 0.3822, 0.4111, 0.9919], ["O", 0.8213, 0.9356, 0.5474], ["O", 0.4137, 0.0511, 0.6675], ["O", 0.7007, 0.5886, 0.7143], ["O", 0.9593, 0.3792, 0.4656]]}, "definitions": "The barrier for holes is the channel's valence edge less the insulator's, and that for electrons is the insulator's conduction edge less the channel's. By our own rule, the glass's valence edge passes over one filled level for every 20 anions, which in oxides usually puts it 0.2 to 0.7 eV under the highest, and with nitrogen can put it further. Its conduction edge passes over up to as many empty levels that are spread over fewer than ten atoms.", "run_times": ["r²SCAN and HSE06 on the channel's crystal in our DFT code (8 atoms): 28 s on 16 vCPUs (AMD EPYC).", "melt, quench and vibrations of the glass with PET-MAD, 6 runs (121 atoms): 1,973 to 2,787 s each on 4 vCPUs (AMD EPYC).", "r²SCAN relaxation of the glass in our DFT code, 6 runs (121 atoms): 88 to 274 s each on 16 vCPUs (AMD EPYC).", "levels of the glass in our DFT code, once with HSE06 and twice with dielectric-dependent PBE0, 6 runs (121 atoms): 221 to 248 s each on 16 vCPUs (AMD EPYC).", "melt and quench of the insulator on the channel with PET-MAD, 10 runs (265 atoms): 907 to 1,501 s each on 16 vCPUs (AMD EPYC, Intel Xeon).", "r²SCAN relaxation of the stack in our DFT code, 10 runs (265 atoms): 253 to 641 s each on 16 vCPUs (Intel Xeon)."]}